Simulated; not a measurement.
{"formula": "MgGa2GeN4", "space_group": "I-42m", "property": "Raman spectrum", "method": {"name": "harmonic modes at Γ, from force constants, Born charges and Raman tensors by perturbation theory in r²SCAN, with Placzek's formula for a powder's areas at 532 nm and 300 K, off resonance", "program": "The DFT code, with our own scripts for the modes, their symmetries and their areas", "known_error": "In our tests on 40 insulators, half of 110 measured Raman lines were met within 1.4%, and nine in ten within 7%; the line of largest area was the one that is measured strongest in 8 of 10 crystals (whose spectra we took from memory), and no efficiency was set against a measured one."}, "notes": ["Strongest means of largest area. Widths aren't calculated, and a narrow line may stand taller.", "Only a few kinds of bond are examined in naming a mode's motion, so it may also stretch others.", "Stability away from Γ wasn't calculated.", "The remaining notes are on the crystal's structure and ground state.", "The gap in r²SCAN is typically 20 to 30% too narrow, by our tests."], "caution": "Some of these results are doubtful; see the notes after them.", "structure": {"cell": {"a": 4.574, "c": 8.815}, "sites": [["Mg", "2a", 0, 0, 0], ["Ga", "4d", 0, 0.5, 0.25], ["Ge", "2b", 0, 0, 0.5], ["N", "8i", 0.2319, 0.2319, 0.3742]], "relaxed_in": "r²SCAN", "starting_structure": "a calculated one from the Alexandria database"}, "values": {"lines_allowed_by_symmetry": 14, "strongest_line_cm-1": 582, "strongest_line_percent_of_area": 25, "strongest_line_efficiency_1e-9_per_cm_per_sr": 48, "total_efficiency_1e-9_per_cm_per_sr": 190, "lines": [{"frequency_cm-1": 208, "symmetry": "B1", "area_percent_of_strongest": "<1", "kinetic_energy_and_motion": "Ga 97%"}, {"frequency_cm-1": 222, "symmetry": "E", "area_percent_of_strongest": "<1", "kinetic_energy_and_motion": "Ga 43%, Ge 38%"}, {"frequency_cm-1": 259, "symmetry": "E", "area_percent_of_strongest": 38, "kinetic_energy_and_motion": "Ga 86%"}, {"frequency_cm-1": 279, "symmetry": "B2", "area_percent_of_strongest": 10, "kinetic_energy_and_motion": "Mg 47%, Ge 43%"}, {"frequency_cm-1": 358, "symmetry": "E", "area_percent_of_strongest": 14, "kinetic_energy_and_motion": "Mg 55%, Ge 26%"}, {"frequency_cm-1": 375, "symmetry": "B2", "area_percent_of_strongest": "<1", "kinetic_energy_and_motion": "Ga 46%, Mg 29%, Ge 21%"}, {"frequency_cm-1": 535, "symmetry": "B2", "area_percent_of_strongest": 29, "kinetic_energy_and_motion": "N 76%"}, {"frequency_cm-1": 553, "symmetry": "E", "area_percent_of_strongest": 15, "kinetic_energy_and_motion": "N 80%, Mg 18%"}, {"frequency_cm-1": 564, "symmetry": "E", "area_percent_of_strongest": 63, "kinetic_energy_and_motion": "N 85%; stretches Ga–N"}, {"frequency_cm-1": 582, "symmetry": "A1", "area_percent_of_strongest": 100, "kinetic_energy_and_motion": "N 100%"}, {"frequency_cm-1": 660, "symmetry": "B1", "area_percent_of_strongest": "<1", "kinetic_energy_and_motion": "N 97%; stretches Ga–N"}, {"frequency_cm-1": 683, "symmetry": "E", "area_percent_of_strongest": 31, "kinetic_energy_and_motion": "N 93%; stretches Ge–N"}, {"frequency_cm-1": 708, "symmetry": "B2", "area_percent_of_strongest": 14, "kinetic_energy_and_motion": "N 93%; stretches Ge–N"}, {"frequency_cm-1": 728, "symmetry": "A1", "area_percent_of_strongest": 85, "kinetic_energy_and_motion": "N 100%; stretches Ge–N"}], "optical_modes_by_where_symmetry_allows_them": {"Raman": "2A1 + 2B1", "Raman and infrared": "4B2 + 6E", "neither Raman nor infrared": "A2"}, "mean_electronic_permittivity": 5.13}, "ground_state": {"method": "r²SCAN", "program": "dft", "energy_above_hull_meV_per_atom": 24, "magnetic_order": "none"}, "notes_on_the_results": {"notes": ["The line at 728 cm⁻¹ is 85% as strong as the strongest, so a small error could make them change places.", "In the vibration at 582 cm⁻¹, with the largest move of an atom taken as 0.1 Å, the first-order changes of length include +0.02 Å for Ge–N (1.87 Å long), +0.03 Å for Ga–N (1.96 Å long) and −0.10 Å for Mg–N (2.06 Å long).", "With a least direct gap of only 2.62 eV in r²SCAN, the Raman strengths are rough, and in our test a gap of 1.2 eV gave ZnO the wrong strongest line. They grow fast as a gap narrows, so any error in the gap shows in them, and a laser of 2.33 eV that is near the real gap, or above it, gives other strengths, by resonance.", "Polar modes are given at their transverse frequencies, with only the Raman area that is scattered within about 15 cm⁻¹ of those. Their longitudinal and oblique waves scatter at other frequencies, up to 787 cm⁻¹, and are left out of the lines, the total and the shares."]}, "run_times": {"this_property": ["r²SCAN DFPT Γ-point phonons, permittivity and Born charges with their ground state (8 atoms, 147 k-points, further k-points of its own for the field's response): 18 s on 16 vCPUs (AMD EPYC).", "r²SCAN DFPT Raman tensors and χ⁽²⁾ with their ground state (8 atoms, 5×5×5 k-mesh, 7×7×7 k-mesh for the density and further k-points of its own for the field's response): 43 s on 16 vCPUs (AMD EPYC).", "Together these used 16 vCPU-minutes."]}}